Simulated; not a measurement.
{"formula": "IrIn3Sn", "space_group": "C2/m", "property": "Mössbauer parameters", "of": {"nucleus": "193Ir"}, "method": {"name": "r²SCAN", "program": "dft", "known_error": "These runs use's own PAW data, which differ from the ground state's."}, "notes": ["Spin–orbit coupling is left out, which can move the gradients at and beside Ir, In and Sn. In our tests it moved some heavy elements' by next to nothing, and Bi's in Bi₂Se₃ by over half.", "The remaining notes are on the crystal's structure and ground state.", "r²SCAN puts grey tin, the reference for Sn, about 0.1 eV per atom too far below white tin, the metal (against the real difference in Mehl et al., arXiv:2010.07168). So a metal's formation energy can be about 0.1 eV too high for each Sn atom, as our fit to measured intermetallics also finds, with a wide scatter. That changes its energy above the hull only where elemental Sn is a competing phase."], "values": {"sites": {"Ir": {"isomer_shift_mm_per_s": -0.11, "quadrupole_splitting_mm_per_s": -0.86, "Vzz_1e21_V_per_m2": -5.59, "asymmetry": 0.03, "Vzz_axis": "at 78° to its shortest bond (to In)"}}}, "structure": {"cell": {"a": 10.689, "b": 8.35, "c": 6.774, "beta": 127.12}, "sites": [["Ir", "4i", 0.2427, 0, 0.1208], ["In", "4i", 0.4433, 0, 0.658], ["In", "8j", 0.2242, 0.1877, 0.7598], ["Sn", "4i", 0.0628, 0, 0.278]], "relaxed_in": "r²SCAN", "starting_structure": "a calculated one from the Alexandria database"}, "ground_state": {"method": "r²SCAN", "program": "dft", "energy_above_hull_meV_per_atom": 126, "magnetic_order": "none"}, "notes_on_the_results": {"notes": ["The parameters are for atoms at rest. Velocities are for the γ ray of 73 keV. The splitting has the sign of eQVzz, for the ground level's tabulated quadrupole moment Q of +751 mb (Stone, IAEA, INDC(NDS)-0833, 2021).", "By Löwdin's projections in the DFT code, Ir's d orbitals hold 8.26 electrons, and dxy + dx²−y² − (dxz + dyz)/2 − dz² is −0.02, with z along the axis of Vzz. These counts move charge from anions to cations, so they compare only between sites with like neighbours, and to about 0.03 electron. A positive imbalance makes Vzz more positive, but uneven p orbitals, which aren't counted, often outweigh it.", "The isomer shift is against Ir metal, from the density at the nucleus by a straight line that is fitted to the measured shifts of 7 sites. So few sites make the known error itself unsure, and five of them are complex ions, which we calculated in salts of our own choice."]}, "run_times": {"this_property": ["r²SCAN single point with electric field gradients (10 atoms, 12×12×12 k-mesh): 48 s on 16 vCPUs (Intel Xeon).", "r²SCAN single point with electric field gradients on a coarser k-mesh as a check (10 atoms, 768 k-points): 1.7 min on 4 vCPUs (Intel Xeon).", "r²SCAN single point (10 atoms, 360 k-points): 21 s on 16 vCPUs (Intel Xeon).", "Together these used 25 vCPU-minutes."]}}